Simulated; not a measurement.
{"formula": "TaCrZn", "space_group": "R-3m", "property": "Bader charges", "method": {"name": "r²SCAN, with Bader's analysis of the density", "program": "our DFT code", "known_error": "In our tests on over 100 crystals, our DFT code's and VASP's mean charges of an element differed by 0.01 e in the median, and by about 0.3 e at most, in perchlorates, where our DFT code's match a calculation with all the electrons."}, "notes": ["Sites are numbered by element in the order of the structure's list, and are given only where an element's atoms differ by 0.05 e or more.", "A Bader charge is not an oxidation state: in a salt it's usually smaller, and in an alloy it also counts how the atoms share the space.", "Our own script averages the atoms' charges, and gives any maximum of the density on a bond between two like atoms of a non-metal or metalloid to those atoms.", "Electrons between the atoms, as in an electride, count as an atom's unless the density has a maximum there.", "The values leave out spin–orbit coupling.", "The remaining notes are on the crystal's structure and ground state.", "r²SCAN puts the magnetic metals Cr, Fe and Co too low in energy beside many of their compounds, so one that has been made can seem unstable, most of all where that element is among its competing phases.", "r²SCAN can give a metal moments that are too large, or that the real one lacks, and can choose the wrong order.", "r²SCAN's large moments on Cr made several metals' volumes over 5% too large in our tests."], "structure": {"cell": {"a": 4.96, "c": 36.427}, "sites": [["Ta", "6c", 0, 0, 0.233], ["Ta", "6c", 0, 0, 0.3209], ["Ta", "6c", 0, 0, 0.4603], ["Cr", "3a", 0, 0, 0], ["Cr", "6c", 0, 0, 0.116], ["Cr", "9d", 0.5, 0, 0.5], ["Zn", "18h", 0.1639, 0.8361, 0.6093]], "relaxed_in": "r²SCAN", "starting_structure": "a calculated one from the Alexandria database"}, "values": {"mean_charges_e": {"Ta": 0.59, "Cr": -0.15, "Zn": -0.45}, "charges_of_unlike_sites_e": {"Ta1": 0.58, "Ta2": 0.52, "Ta3": 0.68, "Cr1": 0.2, "Cr2": -0.18, "Cr3": -0.24}, "mean_basin_volumes_Å3": {"Ta": 16.8, "Cr": 12.6, "Zn": 13.8}}, "ground_state": {"method": "r²SCAN", "program": "our DFT code", "energy_above_hull_meV_per_atom": 96, "magnetic_order": "ferrimagnetic"}, "run_times": {"this_property": ["Our DFT code, r²SCAN single point with Bader charges (18 atoms, 432 k-points, spin-polarised): 40 s on 16 vCPUs (AMD EPYC)."]}}